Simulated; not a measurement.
{"formula": "Fe2As", "space_group": "P4/nmm", "property": "sound speeds, the Debye temperature, and rough estimates of the thermal conductivity", "method": {"name": "Christoffel's equation for sound, starting from the crystal as relaxed in LAK", "program": "VASP 6.6.1", "in_general": "The elastic constants, from strained cells in the ground state's own method, give the speeds and the Debye temperature. Cahill's model gives the conductivity of a glass, and Slack's formula a rough one for the crystal, with no scattering calculated and the anharmonicity guessed from Poisson's ratio. In our test on 51 measured crystals, with r²SCAN's elastic constants, Slack's was typically off by a factor of 2.6, either way. The ground state's own program gives the stresses. Our own scripts fit the elastic constants to them, and apply the published formulas."}, "caution": "Some of these results are doubtful; see the notes after them.", "values": {"longitudinal_sound_speed_of_a_polycrystal_in_km/s": null, "shear_sound_speed_of_a_polycrystal_in_km/s": null, "Debye_mean_of_the_sound_speeds_in_km/s": null, "highest_sound_speed_in_any_direction_in_km/s": null, "lowest_sound_speed_in_any_direction_in_km/s": null, "acoustic_impedance_of_a_polycrystal_in_MRayl": null, "Debye_temperature_from_the_elastic_constants_in_K": null, "least_lattice_thermal_conductivity_at_300_K_by_Cahill's_model_in_W/(m_K)": null, "lattice_thermal_conductivity_at_300_K_by_Slack's_formula_in_W/(m_K)": null}, "structure": {"origin_choice": 2, "cell": {"a": 3.89, "c": 5.911}, "sites": [["Fe", "2a", 0.75, 0.25, 0], ["Fe", "2c", 0.25, 0.25, 0.2779], ["As", "2c", 0.25, 0.25, 0.7171]], "relaxed_in": "LAK", "starting_structure": "a measured one from the Crystallography Open Database"}, "notes_on_the_results": {"notes": ["Sound, from the elastic constants by VASP's LAK: not settled. A strained cell lies 1.7 meV per atom lower than it would if its stress were linear in the strain, so the stresses give no reliable elastic constants. That can happen where a strain lets an open shell's orbitals or spins settle into another state, or where the crystal is near an instability."]}, "run_times": {"this_calculation": ["The learned potential PET-OMat, finite-difference Hessian to precondition DFT's relaxation, 5 runs (12 atoms): 10 to 12 s each on 4 vCPUs (AMD EPYC), summing to 53 s.", "VASP, LAK relaxation in a fixed cell for the elastic constants, 5 runs (12 atoms, 1,125 k-points, spin-polarised): from 32 min (3 steps) to 5.7 h (9 steps) on 32 vCPUs, summing to 12 h.", "Together these used 371 vCPU-hours."]}}